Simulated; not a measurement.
{"series": "Core levels of the products of the adsorption of HCl on hexagonal La₂O₃(0001)", "what_changes": "how the surface is ended", "about": "These values are gathered from the members' own records, and the series may have further members that aren't given here. A pair of members is compared in the methods that have both. The methods disagree on it if two put it in opposite orders, each by more than any stated margin, and it's otherwise too close to tell if one is within that margin. Signs are counted likewise. A percentage is null where the mean size is within the margin. Agreement between methods doesn't show that they're right.", "quantities": [{"quantity": "Cl 2p3/2 binding energy from the clean face's vacuum level, in eV", "methods_and_checks": ["Plane-wave PAW DFT in VASP 6.6.1, as the difference of total energies with and without a core hole, corrected on a surface for the hole's periodic images. Each functional takes the same structure, which r²SCAN+rVV10 in our DFT code relaxed, mostly from a learned potential's proposal. Each element's binding energies are tied to one measured line, so the functionals' agreement on their size shows little, and it's their changes between members that test them. The runs have a frozen core, and on our test molecules r²SCAN's 2p shifts of Al, Si, P and S were on average 6 to 7% larger than all-electron PySCF's, by up to 0.6 eV, and some metals' were off by as large a share or more. A small shift whose initial- and final-state parts nearly cancel can be off by a larger one. A member with unlike atoms of an element gives the sort that its note names. Unless the quantity names an element, that atom can be of another element from one member to the next, as the one that binds comes first. Outside metals each face has its own zero, its vacuum level, so a change of binding energy between faces includes that of their potentials, and spectra wouldn't show it as it stands. Members can differ in their site and coverage, and their own records have the known errors."], "members": [{"member": "bare hexagonal La₂O₃(0001)", "note": "2p3/2 of Cl, bonded to 2 La of the surface; its own record has a doubt; its sort is unchecked against measurements. Its energy was slow to settle, as La₂O₃'s is without a hole too.", "r²SCAN": 202.5, "HSE06": 202.52, "PBEsol": 202.57}, {"member": "hydroxylated hexagonal La₂O₃(0001), with 10.0 OH per nm²", "note": "2p3/2 of Cl, bonded to 2 La of the surface; its own record has a doubt; its sort is unchecked against measurements. Its energy was slow to settle, as La₂O₃'s is without a hole too.", "r²SCAN": 201.71, "HSE06": 201.68, "PBEsol": 201.79}], "agreement": {"margin": 0.1, "all methods": {"on_each_member's_sign": {"agree": 2, "disagree": 0}, "on_each_pair's_order": {"agree": 1, "disagree": 0}}, "HSE06 against r²SCAN": {"on_each_member's_sign": {"agree": 2, "disagree": 0}, "on_each_pair's_order": {"agree": 1, "disagree": 0}, "mean_difference": -0.005, "mean_absolute_difference_as_percent_of_the_mean_size": 0.0, "mean_absolute_difference_in_changes_between_members_as_percent_of_their_mean_size": 6.3}, "PBEsol against r²SCAN": {"on_each_member's_sign": {"agree": 2, "disagree": 0}, "on_each_pair's_order": {"agree": 1, "disagree": 0}, "mean_difference": 0.075, "mean_absolute_difference_as_percent_of_the_mean_size": 0.0, "mean_absolute_difference_in_changes_between_members_as_percent_of_their_mean_size": 1.3}}}, {"quantity": "shift from free HCl's Cl bonded to H, in eV", "methods_and_checks": ["Plane-wave PAW DFT in VASP 6.6.1, as the difference of total energies with and without a core hole, corrected on a surface for the hole's periodic images. Each functional takes the same structure, which r²SCAN+rVV10 in our DFT code relaxed, mostly from a learned potential's proposal. Each element's binding energies are tied to one measured line, so the functionals' agreement on their size shows little, and it's their changes between members that test them. The runs have a frozen core, and on our test molecules r²SCAN's 2p shifts of Al, Si, P and S were on average 6 to 7% larger than all-electron PySCF's, by up to 0.6 eV, and some metals' were off by as large a share or more. A small shift whose initial- and final-state parts nearly cancel can be off by a larger one. A member with unlike atoms of an element gives the sort that its note names. Unless the quantity names an element, that atom can be of another element from one member to the next, as the one that binds comes first. Outside metals each face has its own zero, its vacuum level, so a change of binding energy between faces includes that of their potentials, and spectra wouldn't show it as it stands. Members can differ in their site and coverage, and their own records have the known errors."], "members": [{"member": "bare hexagonal La₂O₃(0001)", "note": "2p3/2 of Cl, bonded to 2 La of the surface; counted from free HCl's Cl bonded to H; its own record has a doubt; its sort is unchecked against measurements. Its energy was slow to settle, as La₂O₃'s is without a hole too.", "r²SCAN": -4.89, "HSE06": -4.87, "PBEsol": -4.82}, {"member": "hydroxylated hexagonal La₂O₃(0001), with 10.0 OH per nm²", "note": "2p3/2 of Cl, bonded to 2 La of the surface; counted from free HCl's Cl bonded to H; its own record has a doubt; its sort is unchecked against measurements. Its energy was slow to settle, as La₂O₃'s is without a hole too.", "r²SCAN": -5.68, "HSE06": -5.71, "PBEsol": -5.6}], "agreement": {"margin": 0.1, "all methods": {"on_each_member's_sign": {"agree": 2, "disagree": 0}, "on_each_pair's_order": {"agree": 1, "disagree": 0}}, "HSE06 against r²SCAN": {"on_each_member's_sign": {"agree": 2, "disagree": 0}, "on_each_pair's_order": {"agree": 1, "disagree": 0}, "mean_difference": -0.005, "mean_absolute_difference_as_percent_of_the_mean_size": 0.5, "mean_absolute_difference_in_changes_between_members_as_percent_of_their_mean_size": 6.3}, "PBEsol against r²SCAN": {"on_each_member's_sign": {"agree": 2, "disagree": 0}, "on_each_pair's_order": {"agree": 1, "disagree": 0}, "mean_difference": 0.075, "mean_absolute_difference_as_percent_of_the_mean_size": 1.4, "mean_absolute_difference_in_changes_between_members_as_percent_of_their_mean_size": 1.3}}}, {"quantity": "shift from the substrate's own line, of a surface atom that the species has changed, in eV", "methods_and_checks": ["Plane-wave PAW DFT in VASP 6.6.1, as the difference of total energies with and without a core hole, corrected on a surface for the hole's periodic images. Each functional takes the same structure, which r²SCAN+rVV10 in our DFT code relaxed, mostly from a learned potential's proposal. Each element's binding energies are tied to one measured line, so the functionals' agreement on their size shows little, and it's their changes between members that test them. The runs have a frozen core, and on our test molecules r²SCAN's 2p shifts of Al, Si, P and S were on average 6 to 7% larger than all-electron PySCF's, by up to 0.6 eV, and some metals' were off by as large a share or more. A small shift whose initial- and final-state parts nearly cancel can be off by a larger one. A member with unlike atoms of an element gives the sort that its note names. Unless the quantity names an element, that atom can be of another element from one member to the next, as the one that binds comes first. Outside metals each face has its own zero, its vacuum level, so a change of binding energy between faces includes that of their potentials, and spectra wouldn't show it as it stands. Members can differ in their site and coverage, and their own records have the known errors."], "members": [{"member": "bare hexagonal La₂O₃(0001)", "note": "1s of surface O bonded to H and 3 La; its own record has a doubt; its sort is unchecked against measurements. Its energy was slow to settle, as La₂O₃'s is without a hole too.", "r²SCAN": 2.54, "HSE06": 2.6, "PBEsol": 2.29}, {"member": "hydroxylated hexagonal La₂O₃(0001), with 10.0 OH per nm²", "note": "1s of surface O bonded to 2 H and 2 La; its own record has a doubt; its sort is unchecked against measurements. Its energy was slow to settle, as La₂O₃'s is without a hole too.", "r²SCAN": 4.08, "HSE06": 4.16, "PBEsol": 3.72}], "agreement": {"margin": 0.1, "all methods": {"on_each_member's_sign": {"agree": 2, "disagree": 0}, "on_each_pair's_order": {"agree": 1, "disagree": 0}}, "HSE06 against r²SCAN": {"on_each_member's_sign": {"agree": 2, "disagree": 0}, "on_each_pair's_order": {"agree": 1, "disagree": 0}, "mean_difference": 0.07, "mean_absolute_difference_as_percent_of_the_mean_size": 2.1, "mean_absolute_difference_in_changes_between_members_as_percent_of_their_mean_size": 1.3}, "PBEsol against r²SCAN": {"on_each_member's_sign": {"agree": 2, "disagree": 0}, "on_each_pair's_order": {"agree": 1, "disagree": 0}, "mean_difference": -0.305, "mean_absolute_difference_as_percent_of_the_mean_size": 9.2, "mean_absolute_difference_in_changes_between_members_as_percent_of_their_mean_size": 7.1}}}]}